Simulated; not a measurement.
{"formula": "Ga2Ge2O7", "space_group": "C2/m", "property": "dielectric response", "method": {"name": "r²SCAN perturbation theory, at 0 K", "program": "dft", "known_error": "In our tests against measurements, in r²SCAN, electronic permittivities of main-group and closed-shell compounds were typically 4% too high (65 crystals)."}, "notes": ["The indices and the reflectance, at normal incidence, hold well below the gap and above the vibrations, and the polarisability is by Clausius and Mossotti's relation. A single permittivity is a mean over directions, and the single index and the reflectance follow from the mean electronic permittivity. The principal indices are listed lowest first, and the birefringence is their spread.", "Tensors have x along a and y in the plane of a and b, and a Born tensor is that of the atom at its site's listed position, with a row for each direction of the field. An element's sites are numbered in the structure's order.", "The listed frequencies are harmonic, at Γ and transverse, with each degenerate set given once, and a negative one is imaginary. Stability away from Γ wasn't calculated.", "The remaining notes are on the crystal's structure and ground state.", "The gap in r²SCAN is typically 20 to 30% too narrow, by our tests."], "caution": "Some of these results are doubtful; see the notes after them.", "structure": {"cell": {"a": 6.114, "b": 8.454, "c": 4.888, "beta": 101.78}, "sites": [["Ga", "4g", 0, 0.309, 0], ["Ge", "4i", 0.2488, 0, 0.3944], ["O", "2c", 0, 0, 0.5], ["O", "4i", 0.4291, 0, 0.7354], ["O", "8j", 0.2362, 0.1771, 0.2017]], "relaxed_in": "r²SCAN", "starting_structure": "a calculated one from the Open Quantum Materials Database"}, "values": {"static_permittivity": null, "electronic_permittivity": 3.57, "ionic_permittivity": null, "refractive_index": 1.89, "principal_refractive_indices": [1.87, 1.874, 1.923], "birefringence": 0.053, "reflectance_below_the_gap": 0.095, "electronic_polarisability_Å3_per_formula_unit": 13.6, "static_permittivity_tensor": null, "electronic_permittivity_tensor": [[3.69, 0, -0.04], [0, 3.5, 0], [-0.04, 0, 3.52]], "born_charges_e": [{"site": "Ga", "mean": 3.35, "tensor": [[3.5, 0, -0.1], [0, 3.37, 0], [0, 0, 3.19]]}, {"site": "Ge", "mean": 3.74, "tensor": [[4.24, 0, -0.16], [0, 3.36, 0], [-0.25, 0, 3.62]]}, {"site": "O1", "mean": -2.01, "tensor": [[-3.32, 0, 0.65], [0, -1.23, 0], [0.74, 0, -1.48]]}, {"site": "O2", "mean": -2.16, "tensor": [[-2.04, 0, -0.17], [0, -1.88, 0], [-0.25, 0, -2.58]]}, {"site": "O3", "mean": -1.96, "tensor": [[-2.02, 0.26, 0.06], [0.23, -2.12, 0.68], [0.06, 0.63, -1.74]]}], "infrared_active_frequencies_cm-1": [-69, 12, 146, 237, 246, 264, 282, 370, 392, 444, 553, 649, 754, 754, 1087], "permittivity_that_each_adds": null, "other_optical_frequencies_cm-1": [125, 156, 206, 207, 291, 311, 315, 365, 387, 399, 528, 540, 763, 865, 875], "highest_polar_longitudinal_frequency_cm-1": 1134}, "ground_state": {"method": "r²SCAN", "program": "dft", "energy_above_hull_meV_per_atom": 82, "magnetic_order": "none"}, "notes_on_the_results": {"notes": ["The static permittivity is too unsure to count as a result. A vibration at Γ is imaginary, at 69i cm⁻¹, so in r²SCAN the crystal would distort, unless zero-point motion or heat holds it. The ions' response holds only at a minimum. Moving the atoms along the vibration at 69i cm⁻¹ would lower the space group to Cm. From the electrons and the real vibrations alone, the static permittivity would be 171 along b, and from 8.47 to 15.5 in the plane of a and c, with a mean of 64.8. That leaves out a polar vibration that came out imaginary or at zero, so a real crystal's value may be far higher for a field along that vibration's dipole.", "The lowest optical vibration's kinetic energy is 75% O and 19% Ge, and the highest one's 95% O.", "By site, the lowest vibration's kinetic energy is 48% O1, 25% O2 and 19% Ge.", "The structure's symmetry forbids piezoelectricity.", "The remaining notes are on the crystal's structure and ground state.", "Another structure of this formula, one built by analogy in space group C2/c, lies 47 meV per atom below the crystal."]}, "run_times": {"this_property": ["r²SCAN DFPT Γ-point phonons, permittivity and Born charges with their ground state (11 atoms, 80 k-points, further k-points of its own for the field's response): 24 s on 16 vCPUs (Intel Xeon)."]}}